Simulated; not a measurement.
{"material": "amorphous SiO₂/largely crystalline HfO₂ with an oxide layer of 50% Bi and 50% Zr", "family": "dipole layers between amorphous silica and largely crystalline hafnia", "design": {"dopant": "Bi", "codopant": "Zr", "share": 50}, "added_cations_1e14_per_cm2": {"Bi": 3.63, "Zr": 3.63}, "method": "Learned potentials made this structure. NEP89 quenched the two films, and PET-MAD relaxed them, and then, with every mass set to 25 u, melted the middle of the stack at 5000 K, held it at 3200 K for 4.5 ps, cooled it to 1400 K in 9 ps and then to 100 K, and relaxed it. r²SCAN at 500 eV (PAW, Γ point, dipole correction) then relaxed it for up to 12 steps, towards 0.12 eV/Å. Atoms tagged 0 stayed where the potentials put them, and those tagged 2 moved as one body. The undoped stacks' and crystalline oxides' values were calculated beforehand in the DFT code, with the same PAW files. A threshold shift is the vacuum step of a blank, which is the same stack with a layer of HfO₂, less this stack's.", "check_against_measurements": "This method missed its check: for six elements, differences between mean shifts were 0.32 V off, where 0.25 was allowed and predicting no change gives 0.44. That supports a large change's direction, and not its size. The other quantities are unchecked. No measured shift was compared for Bi. No measured shift was compared for Zr.", "limits": "There is no silicon channel, gate metal or fixed charge, and the layer was put at the interface by hand. The potentials have no explicit long-range electrostatics. PET-MAD's energies favour large dipoles more than r²SCAN's do, so it probably exaggerates differences between layers. The slab's free faces can set its gap. The melt's height is fixed by an assumed volume for each oxide, which the added thickness mostly repeats.", "note": "This is one small glass. Its step scatters from glass to glass by 0.6 to 1.2 V, depending on the layer, so only the mean of many is a prediction. A state's shares are as the DFT code divides it among the atoms, and another division would give other shares.", "zero_of_the_shifts": "The blank only adds HfO₂ to HfO₂, which should shift nothing, yet its vacuum step lies 0.26 ± 0.05 V from that of the stack with no layer, for an unknown cause. So the zero of these shifts is unsure by about that much, and those from the blank were mostly more negative than the measured ones.", "threshold_shift_of_all_cells_V": {"mean": -0.333, "standard_error": 0.068, "cells": 127, "mean_from_the_stack_with_no_layer": -0.069}, "r2SCAN": {"vacuum_step_hafnia_less_silica_eV": 0.553, "slab_gap_eV": 2.859, "highest_filled_state_shares": {"O": 0.95, "Si": 0.0, "Hf": 0.05, "Zr": 0.0, "Bi": 0.0}, "lowest_empty_state_shares": {"O": 0.47, "Si": 0.08, "Hf": 0.0, "Zr": 0.05, "Bi": 0.4}, "threshold_shift_V": -1.981, "largest_force_left_eV_per_angstrom": 0.806, "dopants": {"Bi": {"effective_coordination_number": 3.45, "oxygen_bond_angstrom": 2.158, "share_of_its_oxygens_on_Si": 0.79, "share_of_its_oxygens_on_Hf": 0.21}, "Zr": {"effective_coordination_number": 4.73, "oxygen_bond_angstrom": 2.068, "share_of_its_oxygens_on_Si": 0.41, "share_of_its_oxygens_on_Hf": 0.35}}, "Si_O_Si_bridges": 40, "oxygens_on_one_Si": 16, "O_O_bonds": 0}, "structure_from_the_learned_potentials": {"cell_angstrom": [10.5, 10.5, 29.0], "elements": "O Si Si Si O O O Si O O O Si Si O Si O Si Si Si O Si O O Si O O O Si Si O O O O O Si O O Si O O Si O O O O Si O O Si O O O O Si O Si O O O Si Si O O Si O O O O O O O O O O O O O O O Hf O O O Hf O O O Hf O O Hf O Hf O O O O Hf O O O Hf O O Hf O O Hf Hf Hf O O O Hf O Hf O O O O O Hf Hf Hf Hf O O O Hf Hf O O Hf O O O Hf Hf Hf O Hf O O O O O O Zr O O O Bi Bi Bi Zr Bi O O Zr Zr O O O O O O", "tags": "0011110000011011100100011010011000111010011111001101010011111000110111101221211111121212122121112112222112212112212122121212211112221222112122211111111111111111111111", "positions_angstrom": [[3.377, 3.662, 5.716], [4.443, 4.417, 6.699], [7.25, 6.637, 8.941], [1.715, 1.043, 13.364], [6.146, 7.81, 15.4], [2.604, 7.657, 11.933], [4.053, 10.207, 8.164], [3.452, 9.07, 7.161], [10.32, 10.194, 5.529], [0.429, 7.787, 6.812], [9.6, 4.135, 7.027], [5.809, 9.574, 11.734], [3.732, 10.496, 9.731], [0.727, 4.237, 5.072], [7.094, 8.289, 16.604], [2.469, 9.696, 10.394], [1.695, 8.996, 11.654], [1.226, 7.245, 8.161], [0.24, 4.218, 8.146], [3.392, 1.548, 9.869], [5.361, 7.169, 6.644], [0.87, 9.965, 7.984], [9.397, 2.346, 5.038], [9.742, 7.707, 10.537], [0.819, 1.525, 9.626], [4.699, 8.564, 6.257], [9.479, 0.926, 12.02], [9.644, 3.925, 5.44], [10.428, 0.563, 8.659], [1.768, 9.955, 12.976], [9.069, 0.222, 9.504], [4.219, 6.012, 6.577], [7.773, 5.666, 7.671], [6.551, 6.678, 5.652], [2.044, 2.214, 10.439], [3.0, 1.412, 14.221], [9.865, 3.876, 9.465], [0.819, 9.331, 6.484], [4.402, 6.161, 13.17], [2.749, 7.837, 7.999], [1.814, 3.294, 5.918], [8.382, 7.684, 9.529], [1.761, 1.949, 12.009], [0.241, 1.455, 14.098], [5.216, 3.684, 10.92], [4.09, 6.916, 11.762], [6.019, 4.172, 6.307], [0.948, 5.666, 8.257], [8.33, 0.656, 10.929], [7.585, 2.155, 10.832], [9.992, 1.498, 7.406], [9.368, 6.593, 11.643], [1.41, 1.772, 5.508], [4.032, 4.314, 9.962], [2.364, 9.515, 6.033], [7.235, 5.285, 6.162], [7.393, 9.914, 11.397], [2.477, 3.787, 10.296], [0.484, 7.656, 9.509], [9.525, 2.111, 13.131], [8.887, 6.544, 13.22], [4.112, 3.984, 8.224], [5.928, 7.349, 8.172], [10.37, 1.303, 5.824], [7.107, 5.388, 10.009], [10.012, 3.555, 12.599], [1.483, 3.366, 7.516], [0.059, 8.826, 11.479], [5.114, 10.279, 10.466], [7.519, 5.575, 13.196], [5.334, 7.995, 11.584], [8.346, 4.826, 5.045], [8.015, 2.416, 13.69], [3.342, 5.259, 22.144], [10.341, 0.008, 22.141], [8.604, 1.387, 20.242], [6.841, 7.786, 21.954], [5.115, 3.832, 19.999], [1.524, 3.891, 20.182], [3.316, 7.927, 19.803], [5.037, 6.56, 20.237], [1.633, 1.341, 20.249], [8.768, 1.722, 16.509], [10.342, 3.785, 23.53], [10.42, 6.462, 18.254], [8.59, 2.491, 23.901], [6.316, 3.405, 17.825], [1.591, 1.122, 22.424], [3.466, 1.248, 18.421], [5.091, 7.744, 23.909], [3.342, 3.784, 23.527], [10.409, 9.304, 18.023], [5.093, 1.121, 22.424], [10.389, 1.346, 18.454], [1.558, 6.583, 20.297], [5.892, 3.796, 14.159], [3.34, 2.532, 21.94], [8.733, 0.149, 18.317], [5.116, 1.325, 20.309], [1.595, 4.931, 23.961], [3.341, 0.006, 22.138], [8.592, 6.377, 22.441], [1.591, 2.491, 23.894], [0.133, 3.876, 17.976], [1.624, 5.258, 18.713], [8.592, 10.188, 23.958], [10.342, 5.261, 22.148], [6.816, 7.69, 19.824], [10.341, 9.041, 23.536], [1.7, 0.061, 18.521], [1.529, 9.06, 19.979], [5.092, 2.49, 23.896], [10.334, 2.536, 21.943], [8.668, 5.286, 17.961], [5.092, 4.93, 23.959], [10.272, 7.952, 19.72], [10.333, 7.788, 21.955], [8.589, 7.745, 23.916], [8.431, 9.094, 19.6], [6.84, 2.534, 21.941], [6.256, 8.687, 17.934], [8.591, 1.124, 22.426], [6.793, 2.606, 19.701], [5.094, 6.373, 22.437], [6.843, 3.783, 23.529], [1.441, 0.777, 16.59], [5.112, 9.08, 20.169], [8.131, 9.582, 16.386], [5.036, 10.438, 18.748], [3.342, 9.039, 23.533], [6.844, 5.259, 22.146], [1.593, 10.186, 23.955], [10.278, 2.783, 19.855], [5.09, 10.186, 23.956], [1.589, 7.745, 23.908], [8.593, 4.932, 23.962], [4.957, 5.157, 18.4], [3.338, 2.696, 19.83], [6.842, 9.039, 23.535], [3.192, 3.989, 18.253], [1.592, 6.374, 22.438], [6.842, 0.006, 22.141], [3.339, 7.784, 21.952], [8.626, 6.678, 20.31], [5.695, 1.274, 15.741], [8.596, 7.96, 13.938], [8.513, 3.856, 19.499], [7.058, 2.736, 16.022], [3.366, 9.286, 18.222], [3.273, 6.492, 18.352], [5.008, 5.348, 16.333], [1.103, 4.637, 13.481], [9.815, 8.324, 15.712], [4.359, 10.46, 14.95], [5.721, 5.924, 14.697], [7.801, 3.542, 9.086], [1.007, 3.765, 15.302], [3.985, 5.912, 10.449], [0.25, 2.314, 16.45], [6.768, 3.713, 12.482], [8.194, 4.466, 16.25], [5.374, 10.237, 13.11], [10.148, 6.007, 14.106], [8.341, 7.181, 16.773], [6.846, 6.074, 18.497], [6.832, 0.904, 18.417]]}, "structure_after_r2SCAN": {"cell_angstrom": [10.5, 10.5, 29.0], "elements": "O Si Si Si O O O Si O O O Si Si O Si O Si Si Si O Si O O Si O O O Si Si O O O O O Si O O Si O O Si O O O O Si O O Si O O O O Si O Si O O O Si Si O O Si O O O O O O O O O O O O O O O Hf O O O Hf O O O Hf O O Hf O Hf O O O O Hf O O O Hf O O Hf O O Hf Hf Hf O O O Hf O Hf O O O O O Hf Hf Hf Hf O O O Hf Hf O O Hf O O O Hf Hf Hf O Hf O O O O O O Zr O O O Bi Bi Bi Zr Bi O O Zr Zr O O O O O O", "tags": "0011110000011011100100011010011000111010011111001101010011111000110111101221211111121212122121112112222112212112212122121212211112221222112122211111111111111111111111", "positions_angstrom": [[3.377, 3.662, 5.716], [4.443, 4.417, 6.699], [7.213, 6.59, 8.959], [1.626, 0.946, 13.312], [5.82, 7.624, 15.036], [2.661, 7.575, 11.901], [4.053, 10.207, 8.164], [3.452, 9.07, 7.161], [10.32, 10.194, 5.529], [0.429, 7.787, 6.812], [9.6, 4.135, 7.027], [5.778, 9.466, 11.641], [3.679, 10.476, 9.724], [0.727, 4.237, 5.072], [6.784, 8.128, 16.204], [2.428, 9.633, 10.356], [1.698, 8.876, 11.618], [1.226, 7.245, 8.161], [0.24, 4.218, 8.146], [3.298, 1.521, 9.786], [5.361, 7.169, 6.644], [0.87, 9.965, 7.984], [9.397, 2.346, 5.038], [9.738, 7.584, 10.537], [0.744, 1.529, 9.647], [4.699, 8.564, 6.257], [9.468, 0.873, 11.77], [9.644, 3.925, 5.44], [10.428, 0.563, 8.659], [1.744, 9.866, 12.911], [9.03, 0.12, 9.368], [4.219, 6.012, 6.577], [7.773, 5.666, 7.671], [6.551, 6.678, 5.652], [1.994, 2.198, 10.426], [2.869, 1.272, 14.234], [9.837, 3.864, 9.438], [0.819, 9.331, 6.484], [4.574, 5.936, 12.93], [2.749, 7.837, 7.999], [1.814, 3.294, 5.918], [8.348, 7.608, 9.573], [1.787, 1.883, 11.987], [0.095, 1.355, 13.899], [5.09, 3.559, 10.78], [4.138, 6.804, 11.654], [6.019, 4.172, 6.307], [0.948, 5.666, 8.257], [8.261, 0.564, 10.764], [7.489, 2.042, 10.621], [9.992, 1.498, 7.406], [9.456, 6.338, 11.515], [1.41, 1.772, 5.508], [3.944, 4.279, 9.891], [2.364, 9.515, 6.033], [7.235, 5.285, 6.162], [7.347, 9.838, 11.286], [2.388, 3.77, 10.246], [0.442, 7.677, 9.465], [9.46, 2.06, 12.873], [8.796, 6.261, 13.035], [4.112, 3.984, 8.224], [5.928, 7.349, 8.172], [10.37, 1.303, 5.824], [7.027, 5.292, 9.948], [10.073, 3.479, 12.445], [1.483, 3.366, 7.516], [0.057, 8.657, 11.52], [5.053, 10.314, 10.479], [7.494, 5.246, 12.917], [5.333, 7.909, 11.355], [8.346, 4.826, 5.045], [7.93, 2.295, 13.353], [2.858, 4.848, 21.666], [9.857, -0.403, 21.663], [8.156, 1.041, 19.803], [6.356, 7.375, 21.476], [4.613, 3.478, 19.576], [1.034, 3.509, 19.695], [2.857, 7.566, 19.34], [4.548, 6.198, 19.767], [1.187, 0.948, 19.794], [8.37, 1.644, 16.064], [9.858, 3.374, 23.052], [9.996, 6.171, 17.739], [8.106, 2.08, 23.424], [5.818, 3.1, 17.412], [1.107, 0.71, 21.946], [2.995, 0.906, 17.922], [4.606, 7.332, 23.432], [2.858, 3.372, 23.049], [9.956, 8.962, 17.672], [4.609, 0.709, 21.946], [9.942, 1.029, 18.028], [1.055, 6.191, 19.822], [5.664, 3.44, 13.918], [2.856, 2.121, 21.463], [8.273, -0.194, 18.03], [4.613, 0.957, 19.838], [1.111, 4.52, 23.483], [2.857, -0.406, 21.66], [8.107, 5.966, 21.963], [1.106, 2.08, 23.417], [-0.477, 3.598, 17.584], [1.135, 4.886, 18.224], [8.108, 9.776, 23.48], [9.858, 4.85, 21.671], [6.328, 7.372, 19.36], [9.856, 8.629, 23.059], [1.262, -0.313, 18.102], [1.097, 8.683, 19.549], [4.607, 2.079, 23.418], [9.85, 2.125, 21.465], [8.178, 5.05, 17.612], [4.608, 4.519, 23.482], [9.843, 7.571, 19.299], [9.848, 7.376, 21.477], [8.104, 7.333, 23.438], [7.996, 8.751, 19.266], [6.356, 2.123, 21.464], [5.909, 8.486, 17.52], [8.107, 0.713, 21.949], [6.293, 2.286, 19.282], [4.609, 5.961, 21.96], [6.359, 3.372, 23.051], [0.901, 0.3, 16.162], [4.646, 8.721, 19.682], [7.837, 9.388, 16.016], [4.587, 10.122, 18.275], [2.857, 8.628, 23.055], [6.359, 4.848, 21.668], [1.108, 9.775, 23.477], [9.758, 2.473, 19.419], [4.606, 9.775, 23.478], [1.104, 7.333, 23.43], [8.109, 4.521, 23.484], [4.446, 4.821, 17.985], [2.848, 2.323, 19.368], [6.357, 8.627, 23.058], [2.712, 3.628, 17.803], [1.107, 5.962, 21.96], [6.358, -0.405, 21.663], [2.855, 7.373, 21.475], [8.172, 6.263, 19.737], [5.371, 0.818, 15.622], [8.366, 7.678, 13.659], [7.979, 3.533, 19.093], [6.58, 2.446, 15.647], [2.921, 8.931, 17.757], [2.764, 6.149, 17.89], [4.462, 5.107, 15.934], [1.079, 4.52, 13.521], [9.586, 8.052, 15.499], [4.054, 10.074, 14.729], [5.764, 5.591, 14.652], [7.8, 3.492, 8.975], [0.837, 3.576, 15.281], [3.934, 5.874, 10.298], [-0.143, 1.982, 16.111], [6.587, 3.533, 12.255], [7.39, 4.468, 15.804], [5.318, 10.028, 13.049], [10.003, 5.811, 14.056], [7.964, 6.987, 16.473], [6.313, 5.794, 18.034], [6.41, 0.604, 18.042]]}, "run_times": ["melt and quench of 2 cells with the learned potential PET-MAD, 64 runs (166 atoms): 2,964 to 5,564 s each on 4 vCPUs (AMD EPYC).", "r²SCAN relaxation, 128 runs (166 atoms): 110 to 725 s each on 16 vCPUs (AMD EPYC, Intel Xeon).", "HSE06 single point, 4 runs (166 atoms): 494 to 808 s each on 16 vCPUs (AMD EPYC, Intel Xeon)."]}